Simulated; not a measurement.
{"formula": "Ba4Ti3O10", "space_group": "Fmm2", "property": "shifts of the vibrations at Γ with pressure", "method": {"name": "harmonic modes at Γ, from force constants by perturbation theory in r²SCAN, in cells with 2% less and more volume, with the shape and atoms relaxed", "program": "The DFT code, with our own scripts for the modes and their slopes", "known_error": "In our tests on 14 insulators without moments, half of 62 measured slopes, all under 10 cm⁻¹ per GPa, were met within 0.4, and nine in ten within 1.1."}, "notes": ["A Grüneisen parameter is −d ln ν/d ln V, and a slope is that times the frequency over the bulk modulus, both at zero pressure and 0 K.", "In our tests, two codes' Grüneisen parameters differed by up to 0.15 for lines above 170 cm⁻¹, and mostly by up to 0.4 for those from 90 to 150, and none under 90 was compared. For a line near 90 cm⁻¹ that pressure softens fast, they were −5.9 and −4.4.", "Polar modes are taken at their transverse frequencies.", "The remaining notes are on the crystal's structure and ground state.", "The gap in r²SCAN is typically 20 to 30% too narrow, by our tests."], "structure": {"cell": {"a": 5.701, "b": 29.168, "c": 5.722}, "sites": [["Ba", "8c", 0, 0.0677, 0], ["Ba", "8c", 0, 0.2016, 0.0016], ["Ti", "4a", 0, 0, 0.4855], ["Ti", "8c", 0, 0.1374, 0.4879], ["O", "8c", 0, 0.068, 0.5158], ["O", "8c", 0, 0.2036, 0.5152], ["O", "8d", 0.244, 0, 0.2691], ["O", "16e", 0.2446, 0.1369, 0.2669]], "relaxed_in": "r²SCAN", "starting_structure": "a calculated one from the Materials Project"}, "values": {"highest_mode_slope_cm-1_per_GPa": 4.3, "highest_mode_gruneisen_parameter": 0.67, "least_gruneisen_parameter_of_modes_from_50_cm-1": -6.68, "modes": [{"frequency_cm-1": 64, "symmetry": "B2", "allowed_in": "Raman and infrared", "gruneisen_parameter": 0.3, "slope_cm-1_per_GPa": 0.2, "kinetic_energy_and_motion": "Ba 74%"}, {"frequency_cm-1": 65, "symmetry": "A2", "allowed_in": "Raman", "gruneisen_parameter": 0.1, "slope_cm-1_per_GPa": 0.1, "kinetic_energy_and_motion": "Ba 75%"}, {"frequency_cm-1": 82, "symmetry": "B1", "allowed_in": "Raman and infrared", "gruneisen_parameter": 1.5, "slope_cm-1_per_GPa": 1.2, "kinetic_energy_and_motion": "Ba 90%"}, {"frequency_cm-1": 83, "symmetry": "A1", "allowed_in": "Raman and infrared", "gruneisen_parameter": 1.6, "slope_cm-1_per_GPa": 1.3, "kinetic_energy_and_motion": "Ba 90%"}, {"frequency_cm-1": 104, "symmetry": "A2", "allowed_in": "Raman", "gruneisen_parameter": 2.2, "slope_cm-1_per_GPa": 2.2, "kinetic_energy_and_motion": "Ba 100%"}, {"frequency_cm-1": 104, "symmetry": "B2", "allowed_in": "Raman and infrared", "gruneisen_parameter": 2.1, "slope_cm-1_per_GPa": 2.1, "kinetic_energy_and_motion": "Ba 100%"}, {"frequency_cm-1": 108, "symmetry": "A1", "allowed_in": "Raman and infrared", "gruneisen_parameter": 2.8, "slope_cm-1_per_GPa": 2.9, "kinetic_energy_and_motion": "Ba 84%"}, {"frequency_cm-1": 116, "symmetry": "B2", "allowed_in": "Raman and infrared", "gruneisen_parameter": 1.6, "slope_cm-1_per_GPa": 1.8, "kinetic_energy_and_motion": "Ba 90%"}, {"frequency_cm-1": 149, "symmetry": "A1", "allowed_in": "Raman and infrared", "gruneisen_parameter": 1.4, "slope_cm-1_per_GPa": 2.0, "kinetic_energy_and_motion": "Ba 97%"}, {"frequency_cm-1": 165, "symmetry": "B1", "allowed_in": "Raman and infrared", "gruneisen_parameter": 2.2, "slope_cm-1_per_GPa": 3.6, "kinetic_energy_and_motion": "O 52%, Ba 34%"}, {"frequency_cm-1": 168, "symmetry": "A1", "allowed_in": "Raman and infrared", "gruneisen_parameter": 2.2, "slope_cm-1_per_GPa": 3.6, "kinetic_energy_and_motion": "O 43%, Ba 35%, Ti 22%"}, {"frequency_cm-1": 169, "symmetry": "A2", "allowed_in": "Raman", "gruneisen_parameter": 2.4, "slope_cm-1_per_GPa": 3.9, "kinetic_energy_and_motion": "O 52%, Ba 24%, Ti 24%"}, {"frequency_cm-1": 170, "symmetry": "B2", "allowed_in": "Raman and infrared", "gruneisen_parameter": 2.13, "slope_cm-1_per_GPa": 3.5, "kinetic_energy_and_motion": "O 45%, Ti 29%, Ba 25%"}, {"frequency_cm-1": 179, "symmetry": "B2", "allowed_in": "Raman and infrared", "gruneisen_parameter": 1.98, "slope_cm-1_per_GPa": 3.5, "kinetic_energy_and_motion": "O 39%, Ba 37%, Ti 24%"}, {"frequency_cm-1": 184, "symmetry": "B1", "allowed_in": "Raman and infrared", "gruneisen_parameter": 0.14, "slope_cm-1_per_GPa": 0.3, "kinetic_energy_and_motion": "Ti 61%, O 30%"}, {"frequency_cm-1": 185, "symmetry": "A1", "allowed_in": "Raman and infrared", "gruneisen_parameter": 0.75, "slope_cm-1_per_GPa": 1.4, "kinetic_energy_and_motion": "Ti 54%, O 36%"}, {"frequency_cm-1": 212, "symmetry": "A1", "allowed_in": "Raman and infrared", "gruneisen_parameter": 1.2, "slope_cm-1_per_GPa": 2.5, "kinetic_energy_and_motion": "Ti 56%, O 30%"}, {"frequency_cm-1": 225, "symmetry": "A2", "allowed_in": "Raman", "gruneisen_parameter": -6.68, "slope_cm-1_per_GPa": -14.6, "kinetic_energy_and_motion": "Ti 58%, O 40%; stretches Ti–O"}, {"frequency_cm-1": 225, "symmetry": "B1", "allowed_in": "Raman and infrared", "gruneisen_parameter": -5.68, "slope_cm-1_per_GPa": -12.4, "kinetic_energy_and_motion": "Ti 56%, O 41%; stretches Ti–O"}, {"frequency_cm-1": 239, "symmetry": "B2", "allowed_in": "Raman and infrared", "gruneisen_parameter": 0.63, "slope_cm-1_per_GPa": 1.5, "kinetic_energy_and_motion": "Ti 55%, O 44%"}, {"frequency_cm-1": 256, "symmetry": "A1", "allowed_in": "Raman and infrared", "gruneisen_parameter": -2.32, "slope_cm-1_per_GPa": -5.8, "kinetic_energy_and_motion": "O 67%, Ti 32%"}, {"frequency_cm-1": 259, "symmetry": "B2", "allowed_in": "Raman and infrared", "gruneisen_parameter": -3.23, "slope_cm-1_per_GPa": -8.2, "kinetic_energy_and_motion": "O 56%, Ti 44%; stretches Ti–O"}, {"frequency_cm-1": 267, "symmetry": "B1", "allowed_in": "Raman and infrared", "gruneisen_parameter": -3.44, "slope_cm-1_per_GPa": -8.9, "kinetic_energy_and_motion": "O 68%, Ti 32%; stretches Ti–O"}, {"frequency_cm-1": 274, "symmetry": "B1", "allowed_in": "Raman and infrared", "gruneisen_parameter": -1.69, "slope_cm-1_per_GPa": -4.5, "kinetic_energy_and_motion": "O 87%"}, {"frequency_cm-1": 278, "symmetry": "A2", "allowed_in": "Raman", "gruneisen_parameter": 0.17, "slope_cm-1_per_GPa": 0.5, "kinetic_energy_and_motion": "O 97%"}, {"frequency_cm-1": 285, "symmetry": "B2", "allowed_in": "Raman and infrared", "gruneisen_parameter": 0.12, "slope_cm-1_per_GPa": 0.3, "kinetic_energy_and_motion": "O 63%, Ti 34%; stretches Ti–O"}, {"frequency_cm-1": 292, "symmetry": "A1", "allowed_in": "Raman and infrared", "gruneisen_parameter": -3.09, "slope_cm-1_per_GPa": -8.8, "kinetic_energy_and_motion": "O 74%, Ti 25%; stretches Ti–O"}, {"frequency_cm-1": 299, "symmetry": "B1", "allowed_in": "Raman and infrared", "gruneisen_parameter": 1.08, "slope_cm-1_per_GPa": 3.1, "kinetic_energy_and_motion": "O 99%"}, {"frequency_cm-1": 301, "symmetry": "B2", "allowed_in": "Raman and infrared", "gruneisen_parameter": -1.54, "slope_cm-1_per_GPa": -4.5, "kinetic_energy_and_motion": "O 65%, Ti 31%; stretches Ti–O"}, {"frequency_cm-1": 309, "symmetry": "A1", "allowed_in": "Raman and infrared", "gruneisen_parameter": -1.63, "slope_cm-1_per_GPa": -4.9, "kinetic_energy_and_motion": "O 78%, Ti 22%"}, {"frequency_cm-1": 311, "symmetry": "A2", "allowed_in": "Raman", "gruneisen_parameter": 0.91, "slope_cm-1_per_GPa": 2.8, "kinetic_energy_and_motion": "O 100%"}, {"frequency_cm-1": 316, "symmetry": "A1", "allowed_in": "Raman and infrared", "gruneisen_parameter": -1.75, "slope_cm-1_per_GPa": -5.4, "kinetic_energy_and_motion": "O 78%, Ti 21%"}, {"frequency_cm-1": 317, "symmetry": "A2", "allowed_in": "Raman", "gruneisen_parameter": 0.79, "slope_cm-1_per_GPa": 2.5, "kinetic_energy_and_motion": "O 100%"}, {"frequency_cm-1": 329, "symmetry": "B2", "allowed_in": "Raman and infrared", "gruneisen_parameter": 0.63, "slope_cm-1_per_GPa": 2.0, "kinetic_energy_and_motion": "O 98%"}, {"frequency_cm-1": 329, "symmetry": "B1", "allowed_in": "Raman and infrared", "gruneisen_parameter": 0.39, "slope_cm-1_per_GPa": 1.2, "kinetic_energy_and_motion": "O 100%"}, {"frequency_cm-1": 343, "symmetry": "A2", "allowed_in": "Raman", "gruneisen_parameter": 0.37, "slope_cm-1_per_GPa": 1.2, "kinetic_energy_and_motion": "O 100%"}, {"frequency_cm-1": 451, "symmetry": "A1", "allowed_in": "Raman and infrared", "gruneisen_parameter": 0.82, "slope_cm-1_per_GPa": 3.6, "kinetic_energy_and_motion": "O 95%"}, {"frequency_cm-1": 458, "symmetry": "B1", "allowed_in": "Raman and infrared", "gruneisen_parameter": 0.58, "slope_cm-1_per_GPa": 2.6, "kinetic_energy_and_motion": "O 100%; stretches Ti–O"}, {"frequency_cm-1": 462, "symmetry": "B2", "allowed_in": "Raman and infrared", "gruneisen_parameter": 0.84, "slope_cm-1_per_GPa": 3.8, "kinetic_energy_and_motion": "O 94%"}, {"frequency_cm-1": 469, "symmetry": "A2", "allowed_in": "Raman", "gruneisen_parameter": 0.62, "slope_cm-1_per_GPa": 2.8, "kinetic_energy_and_motion": "O 99%; stretches Ti–O"}, {"frequency_cm-1": 479, "symmetry": "B1", "allowed_in": "Raman and infrared", "gruneisen_parameter": 0.54, "slope_cm-1_per_GPa": 2.5, "kinetic_energy_and_motion": "O 100%; stretches Ti–O"}, {"frequency_cm-1": 495, "symmetry": "B2", "allowed_in": "Raman and infrared", "gruneisen_parameter": 0.15, "slope_cm-1_per_GPa": 0.7, "kinetic_energy_and_motion": "O 90%; stretches Ti–O"}, {"frequency_cm-1": 496, "symmetry": "A1", "allowed_in": "Raman and infrared", "gruneisen_parameter": -0.58, "slope_cm-1_per_GPa": -2.8, "kinetic_energy_and_motion": "O 98%; stretches Ti–O"}, {"frequency_cm-1": 515, "symmetry": "B2", "allowed_in": "Raman and infrared", "gruneisen_parameter": -0.16, "slope_cm-1_per_GPa": -0.8, "kinetic_energy_and_motion": "O 82%, Ti 18%; stretches Ti–O"}, {"frequency_cm-1": 525, "symmetry": "A1", "allowed_in": "Raman and infrared", "gruneisen_parameter": -0.82, "slope_cm-1_per_GPa": -4.2, "kinetic_energy_and_motion": "O 98%; stretches Ti–O"}, {"frequency_cm-1": 595, "symmetry": "A1", "allowed_in": "Raman and infrared", "gruneisen_parameter": 0.3, "slope_cm-1_per_GPa": 1.8, "kinetic_energy_and_motion": "O 79%, Ti 21%; stretches Ti–O"}, {"frequency_cm-1": 636, "symmetry": "B2", "allowed_in": "Raman and infrared", "gruneisen_parameter": 0.63, "slope_cm-1_per_GPa": 3.9, "kinetic_energy_and_motion": "O 83%, Ti 15%; stretches Ti–O"}, {"frequency_cm-1": 652, "symmetry": "A1", "allowed_in": "Raman and infrared", "gruneisen_parameter": 0.67, "slope_cm-1_per_GPa": 4.3, "kinetic_energy_and_motion": "O 89%; stretches Ti–O"}], "bulk_modulus_GPa": 103, "percent_change_of_axes_for_1_percent_of_volume": {"a": 0.38, "b": 0.17, "c": 0.45}}, "ground_state": {"method": "r²SCAN", "program": "dft", "energy_above_hull_meV_per_atom": 3, "magnetic_order": "none"}, "notes_on_the_results": {"notes": ["A separate calculation of its harmonic spectrum, by frozen waves, found no imaginary mode at its own wavevectors."]}, "run_times": {"this_property": ["r²SCAN relaxation in a fixed cell, 8 runs (17 atoms, 160 k-points): from 20 s (3 steps) to 38 s (7 steps) on 16 vCPUs (AMD EPYC), summing to 3.8 min.", "r²SCAN DFPT Γ-point phonons with their ground state, 3 runs (17 atoms, 60 k-points): 46 to 60 s each on 16 vCPUs (AMD EPYC), summing to 2.7 min.", "Together these used 1.7 vCPU-hours."]}}